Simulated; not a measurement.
{"formula": "Cs2OsCl5F", "space_group": "I4mm", "property": "refractive index and optical absorption", "method": {"name": "r²SCAN+rVV10 by independent particles, moved to HSE06's gap, without excitons, local fields, phonons or spin–orbit coupling", "program": "dft", "known_error": "In our test on PbTe, whose gap spin–orbit coupling nearly closes, this method falsely made it a solar cell of 28% efficiency."}, "notes": ["Spin–orbit coupling, which is left out, may change the gap and this spectrum.", "The onsets share the error of HSE06's gap. In our one test on a magnet of a 4d or 5d metal HSE06's gap was about 2 eV wider than the measured one, and in 44 magnetic insulators of 3d metals it missed by 0.7 eV on average.", "The remaining notes are on the crystal's structure and ground state.", "Without a U, the gap in r²SCAN+rVV10 of a compound with moments on an open d shell can be several times too narrow.", "With spin–orbit coupling a gap in r²SCAN+rVV10 is usually too narrow, so it needn't be nearer the real one than the gap without.", "The magnetic orders were compared without spin–orbit coupling, which is strong on Os, and can change which is lowest.", "r²SCAN+rVV10 can choose the wrong magnetic order, or give one to a crystal that really has none."], "caution": "Some of these results are doubtful; see the notes after them.", "values": {"refractive_index_at_long_wavelengths": 1.8, "electronic_permittivity": 3.24, "refractive_index_at_589_nm": 1.85, "refractive_index_at_589_nm_by_polarisation": {"across c": 1.86, "along c": 1.84}, "birefringence_at_long_wavelengths": 0.027, "birefringence_at_589_nm": 0.021, "abbe_number": null, "onset_of_direct_absorption_at_1_per_μm_eV": 3.0, "onset_above_band_gap_eV": 1.16, "onset_of_direct_absorption_at_10_per_μm_eV": 3.08, "direct_absorption_at_589_nm_per_μm": 0.031, "efficiency_of_an_ideal_solar_cell_0.5_μm_thick_by_direct_absorption_percent": 2.9}, "structure": {"cell": {"a": 7.171, "c": 9.9}, "sites": [["Cs", "4b", 0, 0.5, 0], ["Os", "2a", 0, 0, 0.2459], ["Cl", "2a", 0, 0, 0.0132], ["Cl", "8c", 0.2325, 0.2325, 0.2509], ["F", "2a", 0, 0, 0.4396]], "relaxed_in": "r²SCAN+rVV10", "starting_structure": "a calculated one from the Alexandria database"}, "ground_state": {"method": "r²SCAN+rVV10", "program": "dft", "energy_above_hull_meV_per_atom": 5, "magnetic_order": "antiferromagnetic"}, "notes_on_the_results": {"notes": ["Spin–orbit coupling takes much of r²SCAN+rVV10's gap, so this spectrum, which lacks it, may be far from the real one.", "Every transition is moved up by 1.23 eV, which makes the least direct gap 1.86 eV, as in HSE06. That is also its band gap, to within 0.02 eV.", "The transition across r²SCAN+rVV10's least direct gap is forbidden or nearly so: its Kane energy 2|p|²/m is under 0.01 eV. The first transition at that point whose mean Kane energy is 1 eV or more lies 2.71 eV higher.", "Direct absorption that is under 1 per μm, but can still matter in a thick piece, begins at the least direct gap of 1.86 eV.", "Some polarisation reaches 1 per μm at 2.51 eV, but from 2.55 to 2.99 eV none does, and only at 3.01 eV do they all. By axis, it is first reached at 3.00 eV across c and 2.51 eV along c. In between, the strongest absorption falls back to 0.00 per μm, at 2.89 eV.", "Up to 9 eV, the mean ε₂, smoothed by 0.1 eV, has 5 peaks, of which the lowest in energy and the most prominent are 0.52 at 3.1 eV, 2.2 at 4.6 eV, 1.4 at 5.2 eV and 2.4 at 6.7 eV.", "Light of 589 nm lies above the direct gap, so the index there is the real part of a complex one, which we haven't tested and which can change fast with the wavelength. The mean index rises by 0.0342 from 656 to 486 nm, for an Abbe number of 24.9, which doesn't count, since the crystal absorbs at or near those wavelengths.", "Sunlight (AM1.5G) offers 18.4 mA/cm² above the band gap of 1.85 eV, of which a film 500 nm thick on a mirror, with no reflection at its front, absorbs 2.1. With only the radiative loss of a perfect absorber with that gap, a film's efficiency would be 2.9%. That is as uncertain as the absorption near the edge.", "The shift exceeds the gap that it corrects, so the strength of the absorption near the edge is uncertain. Where that absorption is strong, the index is uncertain too, even at long wavelengths. In a magnet one shift for all transitions is crude, and those within an ion's own shell, which colour many such crystals, are missing. If p, d or f levels of Os form a band edge, spin–orbit coupling mixes them, which can brighten a weak or forbidden transition, though not one that parity forbids, and can shrink the spread between polarisations.", "A weaker band lies below the main absorption, and the onset at 1 per μm may be either's.", "The remaining notes are on the crystal's structure and ground state.", "By the formula's charges, its Os has four 5d electrons, and in an octahedron spin–orbit coupling usually leaves such an ion with no moment (J = 0). So the real crystal may well have no moments on Os, and no order of them. In our tests K₂OsBr₆ and Ba₂YIrO₆ kept their moments even with the coupling, though both are really non-magnetic (Warzanowski et al., doi:10.1103/PhysRevB.108.125120, 2023; and Hammerath et al., arXiv:1707.06027, 2017)."]}, "run_times": {"this_property": ["HSE06 single point with band energies (18 atoms, 3×3×3 k-mesh, bands at 6 k-points, spin-polarised): 1.9 min on 16 vCPUs (Intel Xeon).", "r²SCAN+rVV10 single point with independent-particle optics (18 atoms, 72 k-points, 177 bands, k·p interpolation between the k-points, spin-polarised): 1.9 min on 16 vCPUs (Intel Xeon).", "r²SCAN+rVV10 single point with independent-particle optics (18 atoms, 72 k-points, 1 k-point for the optics, 38 empty bands, spin-polarised): 1.7 min on 16 vCPUs (Intel Xeon).", "Together these used 88 vCPU-minutes."]}}